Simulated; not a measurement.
{"step": "Ti(CH3CH(CH3)O)4* → Ti(CH3CH(CH3)O)3(CH3C(CH3)O)* + H*", "covered_by": "I*, 8 in the cell, or 4.4 a nm²", "face": "C54-TiSi₂(111)", "about": "Part of a network of reactions for the thermal atomic layer deposition of TiSi2 on itself. The slab was cut from the crystal at rev-vdW-DF2's lattice (a = 4.805, b = 8.267, c = 8.541 Å), and is 6.9 Å thick, with its lowest 42% of atoms held and Si outermost. In rev-vdW-DF2 it had the lowest surface energy of 26 endings of 9 low-index faces that aren't polar, each in its smallest cell, at chemical potentials midway between those of the film's equilibria with its two neighbouring solids. In rev-vdW-DF2's tests of this slab with Cl, CO and an adatom, a finer k-mesh than the energies' moved an energy of adsorption by up to 0.01 eV (1.1%), a wider cell (where the site was the same) by 0.006 eV (0.5%), and more held layers by 0.04 eV (3.5%), where the percentages are of those energies' mean size. The film is taken to be this form of the crystal, though it may grow in another, or be amorphous.", "method": "Plane-wave PAW DFT in our DFT code. rev-vdW-DF2 made the structures and vibrations, from starts that learned potentials proposed, and r²SCAN+rVV10, optB88-vdW and RPBE are single points on those structures. optB88-vdW is close kin to rev-vdW-DF2, so their agreement shows little. RPBE has no dispersion, so it binds large fragments too weakly, to the slab and to each other. A star marks what is adsorbed. Energies are electronic, with no zero-point energy unless they say so. PET-MAD ran with D3 dispersion. The slab is Ti32Si64, with its lowest 40 atoms held, in a cell of 1.82 nm² by 30 Å, with a dipole correction. Its k-mesh is 2×2 shifted for structures and 2×2 shifted for energies, which are extrapolated from a Gaussian smearing of 0.2 eV. Each energy had a search for lower electronic states. rev-vdW-DF2's also tested for a magnet, and the other methods have spin only where it found one. In a bond or a structure the slab's atoms are marked (s) and the layer's (l), and z is from the slab's highest atom under the layer alone. Atoms count as bonded within 1.22 times the sum of their covalent radii plus 0.1 Å, and hollows of different stacking aren't told apart. Wavenumbers are with the slab held still, so by the reduced mass the stretch of a bond to one of its atoms is too low, by up to about half where that atom is much the lighter. The layer is held still too, so the stretch of a heavy atom's bond to one of its light atoms can be several times too low. The layer's copies are spectators, and whatever the equation names is added to them. Every structure has that same count, which stay whole on the slab but are arranged anew, and its energy is taken against the layer alone, as its own search arranged it, which needn't be the lowest way. What is added can squeeze the spectators into the rest of a small cell, which can cost more than on a wide face at this coverage. Only a metal atom that is added, bare or in a complex, may bond to spectators, and not if one of its ligands is their like. Any other bond to one counts as another species, and so as another step. Whether such a layer would form, or last at a process's temperature, isn't tested here. Each reactant and product is at its lowest found, in a cell of its own with the whole layer. But Ti(CH3CH(CH3)O)4* was sought by landing the free molecule, so a lower form may lie behind a barrier. A path may pass through such a form, and the values still count from the given one.", "the_layer_alone_in_rev-vdW-DF2": {"copies_by_their_bonds": {"I to 1 Si and 1 Ti": 8}}, "search": "The learned potential PET-MAD began 18 scans and 40 guesses with the bonds half made, tried tops in 112 further arrangements of the spectators, and refined the lowest. DFT tried 3 of its lowest paths, and a lower one may exist. Moves between sites, of the spectators too, are taken to be faster than the step.", "known_errors": ["Against 15 barriers of small molecules on Ru, Rh, Ir and NiAl, derived from measurements (three are those of functionals that match molecular beams, one of them RPBE), the mean absolute error was 0.41 eV (46% of the mean size) in rev-vdW-DF2, 0.50 (55%) in r²SCAN+rVV10, 0.35 (39%) in optB88-vdW and 0.16 (18%) in RPBE. On average rev-vdW-DF2 put the 7 from the gas 0.56 eV (77%) too low, the 5 splittings on the surface 0.29 eV (31%) too low and the 3 recombinations 0.28 eV (22%) too high. In rev-vdW-DF2, 29 differences between them of over 0.2 eV (0.87 on average) were 58% off, and 86% had the right sign. So rev-vdW-DF2 missed our pass mark (0.2 eV and 25%, with differences under 50% off and 85% right in sign). RPBE met it. Trends between faces are barely tested. No measured case had a halogen, a precursor or a large ligand, or was on Mo or a silicide.", "In all 26 whole reactions that were checked against tabulated enthalpies (of metal halides, carbonyls and RuO₄), all four methods put the way from the gaseous precursor to the film too far uphill, by a mean 1.6 to 1.9 eV a molecule (47% to 57% of the mean size). Their spread doesn't show this error, and how it's shared among the steps is unknown.", "That check is of clean faces. Among spectators only two values were checked, water's binding among O on Ru and CO's barrier to burning among O on Rh (with 0.44 of a layer, against the measured 0.5), and the mean absolute error was 0.18 eV (20% of the mean size) in rev-vdW-DF2, 0.33 (37%) in r²SCAN+rVV10, 0.18 (21%) in optB88-vdW and 0.27 (30%) in RPBE. These are too few for a pass.", "A lower arrangement may exist. A fragment that is no step's reactant has seldom had such a start.", "Of 161 random states and tops on covered faces, a search twice as long from another seed found one lower by over 0.1 eV for 29 (18%), by 1.12 eV at most, and only a higher one for 25. It found one for 1 of the 2 that had none.", "In 14 random cases with no spin in the narrower cells, VASP's r²SCAN+rVV10 gave the saddles' heights over their two ends within 0.008 eV of this program's on average (1.0% of their mean size), and 0.04 eV at worst."], "outcome": "The top is a saddle that was converged on DFT's forces, with a negative curvature along its mode. DFT relaxations from its two sides gave the structures before and after it. Those could stop at 0.05 eV/Å, so either may be a shelf and no true minimum.", "top_above_the_reactants_eV": {"covered": {"rev-vdW-DF2": 1.26, "r²SCAN+rVV10": 1.51, "optB88-vdW": 1.23, "RPBE": 2.38, "range": "1.15 eV, 72% of their mean size (0.28 eV without RPBE)"}, "clean": {"rev-vdW-DF2": 1.15, "r²SCAN+rVV10": 1.21, "optB88-vdW": 1.22, "RPBE": 1.64}}, "top_above_the_free_molecule_eV": {"covered": {"rev-vdW-DF2": 0.49, "r²SCAN+rVV10": 0.68, "optB88-vdW": 0.19, "RPBE": 2.74, "range": "2.55 eV, 249% of their mean size (0.49 eV without RPBE)", "signs": "agree"}, "clean": {"rev-vdW-DF2": -0.77, "r²SCAN+rVV10": -0.87, "optB88-vdW": -0.95, "RPBE": 1.95}}, "rise_of_the_top_from_the_clean_face_eV": {"rev-vdW-DF2": 1.26, "r²SCAN+rVV10": 1.55, "optB88-vdW": 1.13, "RPBE": 0.79, "range": "0.76 eV, 64% of their mean size (0.42 eV without RPBE)", "signs": "agree"}, "rates": {"about": "By transition-state theory, at kT/h over the highest in free energy of the top and the two sides, with no tunnelling, diffusion or count of equivalent paths. Where two fragments meet, a constant is per site, and is to be multiplied by both coverages. The adsorbate's atoms vibrate harmonically on a rigid slab, with imaginary modes and those under 50 cm⁻¹ raised to that, which understates the entropy of what is loosely bound. They leave out the layer's own vibrations and the entropy of its arrangements. The products apart have no energy here, so no rise to them is counted.", "°C": [200, 300, 400], "forward": {"rev-vdW-DF2_zero_point_change_to_the_top_eV": -0.15, "rev-vdW-DF2_prefactor_over_the_top_at_300_°C_per_s": "1.3e+11", "log10_rate_constant_per_s": {"rev-vdW-DF2": [-0.7, 1.4, 2.8], "r²SCAN+rVV10": [-3.4, -0.9, 0.9], "optB88-vdW": [-0.5, 1.6, 3.0], "RPBE": [-12.7, -8.5, -5.6], "range": [12.2, 10.1, 8.6], "range_without_RPBE": [2.9, 2.5, 2.1]}}, "from_the_gas": {"about": "Of an ideal gas that is trapped at every collision, and then either leaves or takes this step, on 15 sites a nm². It assumes a free way to where the path begins, which may be a ready hole in the layer, so the real chance may be orders of magnitude lower.", "collisions_per_site_and_s_at_10_Pa": [4800.0, 4400.0, 4000.0], "log10_chance_per_collision_if_the_way_in_is_free": {"rev-vdW-DF2": [-11.3, -10.5, -9.8], "r²SCAN+rVV10": [-13.3, -12.1, -11.2], "optB88-vdW": [-8.1, -7.8, -7.5], "RPBE": [-35.3, -30.2, -26.7], "range": [27.2, 22.4, 19.2], "range_without_RPBE": [5.2, 4.3, 3.7]}}}, "in_rev-vdW-DF2": {"apart": {"Ti(CH3CH(CH3)O)4*": "it lies clear of the slab"}, "along_the_path": {"before": {"eV_against_the_top_on_the_structures_mesh": -1.01, "parting_C28–H29_Å": 1.11, "bonded": "it lies clear of the slab"}, "top": {"eV_against_the_top_on_the_structures_mesh": 0.0, "parting_C28–H29_Å": 1.91, "bonded": "H to 1 Si"}, "after": {"eV_against_the_top_on_the_structures_mesh": -0.09, "parting_C28–H29_Å": 2.8, "bonded": "H to 1 Si"}}, "at_the_top": {"bonds_to_the_slab_Å": {"H29–Si(s)": [1.62]}, "own_bonds_Å": {"C2–C6": 1.52, "C6–C8": 1.52, "Ti1–O12": 1.8, "C6–O12": 1.43, "C13–C17": 1.52, "C17–C19": 1.52, "Ti1–O23": 1.77, "C17–O23": 1.43, "C24–C28": 1.49, "C28–C30": 1.49, "Ti1–O34": 1.94, "C28–O34": 1.29, "C35–C39": 1.52, "C39–C41": 1.52, "Ti1–O45": 1.79, "C39–O45": 1.44}, "bader_charge_e": -0.03, "bader_charges_e": {"Ti1": 2.16, "C2": 0.03, "C6": 0.5, "C8": 0.03, "O12": -1.06, "C13": 0.03, "C17": 0.49, "C19": 0.02, "O23": -1.09, "C24": 0.01, "C28": 0.74, "C30": 0.01, "O34": -1.18, "C35": 0.03, "C39": 0.49, "C41": 0.0, "O45": -1.06}, "work_function_eV": {"the_layer_alone": 4.77, "with_it": 4.02}, "wavenumbers_cm-1": "208i 29i 21 27 32 34 45 50 56 63 69 71 77 83 92 96 108 137 144 158 164 187 213 214 222 229 233 249 255 266 276 284 295 333 337 356 406 419 427 436 445 453 486 538 575 624 651 659 763 813 842 849 853 877 903 903 905 917 919 919 949 956 967 973 1012 1048 1086 1093 1109 1118 1119 1121 1149 1149 1152 1241 1304 1307 1311 1314 1314 1316 1321 1335 1344 1345 1346 1346 1360 1362 1363 1390 1392 1405 1420 1420 1424 1425 1427 1428 1434 1435 1438 1440 1448 1450 1456 1465 2880 2899 2901 2902 2907 2926 2935 2940 2943 2945 2949 2990 2998 3001 3003 3008 3013 3014 3018 3019 3021 3021 3024 3025 3026 3039 3057", "to_the_nearest_spectators_Å": ["H33–I(l) 2.99", "H42–I(l) 3.12", "H44–I(l) 3.16"], "structure_Å": "Ti1 0.00 0.00 5.45; C2 0.65 2.80 8.26; H3 -0.22 2.68 8.93; H4 0.35 3.42 7.40; H5 1.44 3.33 8.81; C6 1.15 1.44 7.79; H7 2.01 1.58 7.11; C8 1.56 0.53 8.94; H9 1.90 -0.44 8.56; H10 0.71 0.36 9.62; H11 2.38 0.99 9.51; O12 0.09 0.80 7.06; C13 2.81 -2.73 5.55; H14 2.87 -2.50 6.62; H15 3.71 -3.31 5.27; H16 1.93 -3.36 5.37; C17 2.75 -1.46 4.72; H18 2.68 -1.72 3.65; C19 3.95 -0.54 4.94; H20 4.87 -1.05 4.63; H21 4.04 -0.26 6.00; H22 3.85 0.37 4.33; O23 1.55 -0.74 5.05; C24 -0.94 3.32 2.89; H25 -0.79 4.09 3.67; H26 -1.73 3.67 2.21; H27 0.01 3.20 2.35; C28 -1.32 2.05 3.58; H29 -1.51 1.18 1.88; C30 -2.72 1.86 4.06; H31 -2.88 0.84 4.42; H32 -2.86 2.55 4.92; H33 -3.47 2.13 3.30; O34 -0.38 1.40 4.16; C35 -1.64 -3.54 5.53; H36 -2.09 -4.40 5.02; H37 -2.08 -3.45 6.53; H38 -0.56 -3.73 5.64; C39 -1.88 -2.27 4.73; H40 -2.97 -2.10 4.62; C41 -1.24 -2.32 3.35; H42 -1.69 -3.13 2.75; H43 -1.39 -1.38 2.80; H44 -0.16 -2.52 3.42; O45 -1.38 -1.14 5.46; Si(s) -1.45 1.10 0.26; I(l) -4.74 4.53 2.05; I(l) -2.53 -6.01 1.90; I(l) 1.88 -4.38 1.89"}}, "notes": ["Ti(CH3CH(CH3)O)4* is bound differently on the clean face (Ti to 2 Si and 1 Ti; O to 1 Si (×2)), so the two faces' values are of unlike states.", "The two faces' tops are bound in unlike ways, so their difference includes a change of path.", "In RPBE the reactant lies above the free molecule at this structure, so barriers and rates from that state mean little there."], "run_times": ["a search for a fragment's layers with the learned potential PET-MAD (116 atoms): 2,469 s on 16 vCPUs (AMD EPYC).", "anneals by molecular dynamics, and relaxations with a learned potential, and not DFT (104 atoms): 116 s on one shared H100.", "relaxations with a learned potential, and not DFT (104 atoms): 1 s on one shared H100.", "rev-vdW-DF2 relaxation of a slab in our DFT code, 4 runs (104 atoms): 99 to 168 s each on 16 vCPUs (AMD EPYC, Intel Xeon).", "rev-vdW-DF2 single point on a slab in our DFT code, with a search for lower electronic states, 4 runs (104 to 149 atoms): 50 to 493 s each on 16 vCPUs (AMD EPYC, Intel Xeon).", "a search for a fragment's poses with the learned potential PET-MAD (141 atoms): 2,427 s on 16 vCPUs (Intel Xeon).", "a search for a step's saddles with the learned potential PET-MAD, 2 runs (141 to 149 atoms): 4,389 to 4,661 s each on 16 vCPUs (AMD EPYC, Intel Xeon).", "a search for a fragment's poses among spectators with the learned potential PET-MAD (149 atoms): 2,268 s on 16 vCPUs (Intel Xeon).", "rev-vdW-DF2 search for a saddle and its ends in our DFT code, with the learned potential PET-MAD choosing the steps (149 atoms): 2,535 s on 16 vCPUs (Intel Xeon).", "r²SCAN+rVV10 single point on a slab in our DFT code, with a search for lower electronic states, 2 runs (104 to 149 atoms): 124 to 157 s each on 16 vCPUs (AMD EPYC).", "optB88-vdW single point on a slab in our DFT code, with a search for lower electronic states, 2 runs (104 to 149 atoms): 45 to 120 s each on 16 vCPUs (AMD EPYC, Intel Xeon).", "RPBE single point on a slab in our DFT code, with a search for lower electronic states, 2 runs (104 to 149 atoms): 42 to 74 s each on 16 vCPUs (AMD EPYC, Intel Xeon).", "rev-vdW-DF2 force constants of an adsorbate by finite differences in our DFT code, 8 runs (149 atoms): 951 to 3,693 s each on 16 vCPUs (AMD EPYC, Intel Xeon)."]}